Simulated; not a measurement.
{"formula": "SrPd4F12", "space_group": "Im-3", "property": "electric field gradients and quadrupole couplings", "method": {"name": "r²SCAN", "program": "dft", "known_error": "In our tests on 74 crystals, none a known magnet or with a U, 83 quadrupole couplings lay typically 10% from the measured ones, but small ones can be far off, and in four salts with nearly degenerate d orbitals Fe's Mössbauer splittings were mostly 1.6 to 3 times too large."}, "notes": ["The gradients are for atoms at rest. Vzz is the tensor's principal value of largest size. A coupling is the size of eQVzz/h, for the isotope's tabulated quadrupole moment Q (Stone, IAEA, INDC(NDS)-0833, 2021).", "The remaining notes are on the crystal's structure and ground state.", "Without a U, r²SCAN can turn an insulating oxide or halide with moments into a metal.", "r²SCAN can give a metal moments that are too large, or that the real one lacks, and can choose the wrong order."], "caution": "Some of these results are doubtful; see the notes after them.", "structure": {"cell": {"a": 8.073}, "sites": [["Sr", "2a", 0, 0, 0], ["Pd", "8c", 0.25, 0.25, 0.25], ["F", "24g", 0, 0.1927, 0.2678]], "relaxed_in": "r²SCAN", "starting_structure": "a calculated one from the Alexandria database"}, "values": {"sites": {"Sr": {"Vzz_1e21_V_per_m2": 3.01, "asymmetry": 0.95, "isotope": "87Sr", "quadrupole_coupling_size_MHz": 22.2, "highest_NQR_line_MHz": 3.41}, "Pd": {"Vzz_1e21_V_per_m2": null}, "F": {"Vzz_1e21_V_per_m2": 20.8, "asymmetry": 0.13, "Vzz_axis": "along ⟨100⟩"}}}, "ground_state": {"method": "r²SCAN", "program": "dft", "energy_above_hull_meV_per_atom": 55, "magnetic_order": "antiferromagnetic"}, "notes_on_the_results": {"notes": ["In 10²¹ V/m², Vzz comes out as +10.7 (asymmetry 0.31) at Pd. That isn't given as a value, since it's what is left of large parts that cancel, on which our codes have disagreed.", "Among the atoms of F, Vzz lies along 3 different directions.", "By Löwdin's projections, F's p orbital along the axis of Vzz holds 1.67 electrons, and the two across it 1.95 each on average. These counts move charge from anions to cations, so they compare only between sites with like neighbours, and to about 0.03 electron. In our tests such counts followed large changes of a gradient, but not always those of about 10%.", "At Sr, a coarser mesh of k-points may change the gradient by up to a quarter, or by 0.04 × 10²¹ V/m² where it is small.", "The gradients are those of the magnetic state, whose order, uneven filling of the orbitals or slight distortion can give a site a gradient or an asymmetry that the structure's symmetry forbids. Where it makes a site's atoms differ, the largest is given. Vzz runs from +17.7 to +20.8 at F. An NQR line leaves out the hyperfine field of that order, which would split it.", "Where the asymmetry is near 1, Vzz's sign and axis say little.", "The remaining notes are on the crystal's structure and ground state.", "In its magnetic order, a distortion strains the crystal by up to 2.8% and shifts atoms by up to 0.08 Å, which is averaged out in the structure that is given."]}, "run_times": {"this_property": ["r²SCAN single point with electric field gradients, 2 runs (17 atoms, spin-polarised): 61 s (7×7×7 k-mesh) and 2.0 min (9×9×9 k-mesh) on 16 vCPUs (AMD EPYC).", "r²SCAN single point (17 atoms, 7×7×7 k-mesh, spin-polarised): 66 s on 16 vCPUs (AMD EPYC).", "Together these used 65 vCPU-minutes."]}}